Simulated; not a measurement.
{"formula": "Y2SnTe4", "space_group": "C2/m", "property": "large polarons", "method": {"name": "r²SCAN+rVV10, by Fröhlich's model and Feynman's solution of it, from the band masses, the Born charges and the vibrations at Γ, with the response to a field in r²SCAN", "program": "dft", "known_error": "In our tests on six simple semiconductors and halides, the electrons' coupling lay within 20% of the value that follows from measurements in five (listed by Devreese, arXiv:cond-mat/0004497) and was half of it in CuCl (whose measured phonon we took from memory), and holes, edges of d or f bands and compounds of Pb, Bi or Po weren't tested."}, "notes": ["Spin–orbit coupling is left out. Where an edge is made of the levels of Sn or Te, other than s levels, it can change that carrier's mass severalfold, and the other values change with the mass.", "Masses are in electron masses, at the polar phonons' energy from each band edge, and α is the Fröhlich coupling. The model leaves out short-range forces, which can trap a carrier whatever its α.", "Here k is in the reciprocal vectors of the cell that is given.", "The remaining notes are on the crystal's structure and ground state.", "Without spin–orbit coupling, a narrow gap in r²SCAN+rVV10 of a compound of Sb, Te, Hg or Tl can be too wide as well as too narrow."], "caution": "Some of these results are doubtful; see the notes after them.", "structure": {"cell": {"a": 16.38, "b": 4.383, "c": 7.599, "beta": 115.83}, "sites": [["Y", "4i", 0.2619, 0, 0.2768], ["Sn", "2a", 0, 0, 0], ["Te", "4i", 0.1236, 0, 0.4558], ["Te", "4i", 0.3628, 0, 0.0177]], "relaxed_in": "r²SCAN+rVV10", "starting_structure": "a calculated one from the Alexandria database"}, "values": {"electron_frohlich_coupling": 0.921, "electron_polaron_binding_meV": 17, "electron_polaron_mass_m_e": 0.36, "hole_frohlich_coupling": 1.44, "hole_polaron_binding_meV": 27, "hole_polaron_mass_m_e": 0.85, "mean_longitudinal_polar_phonon_meV": 19}, "ground_state": {"method": "r²SCAN+rVV10", "program": "dft", "energy_above_hull_meV_per_atom": 55, "magnetic_order": "none"}, "notes_on_the_results": {"notes": ["ε∞ is 10.94 and ε₀ is 30.2, and 1/ε∞ − 1/ε₀, as a mean over directions, is 0.0570. The longitudinal polar modes that screen most lie between 12 and 24 meV.", "Electrons, at the zone-boundary point k = (0.5, 0.5, −0.5): the conductivity mass is 0.29, and α uses ⟨√m⟩² = 0.35. Summed over the polar modes, α is 0.92, and with a mean phonon of 19 meV the length √(ħ/2mω) is 24.2 Å. The polaron is bound by 17.4 meV, and its mass is 0.36. With the band's anisotropy, the coupling adds to the polaron's mass, to first order, as α = 1.14 would in a round band. By direction and band, the masses run from about 0.15 to 1.2 or more, so one mass stands for them only roughly. Another valley at a point near k = (0.18, 0, −0.09), 0.05 eV further from the gap, is left out.", "Holes, at the zone-boundary point k = (1, 0, 0): the conductivity mass is 0.61, and α uses ⟨√m⟩² = 0.85. Summed over the polar modes, α is 1.44, and with a mean phonon of 19 meV the length √(ħ/2mω) is 15.5 Å. The polaron is bound by 27.4 meV, and its mass is 0.85. With the band's anisotropy, the coupling adds to the polaron's mass, to first order, as α = 1.74 would in a round band. By direction and band, the masses run from about 0.43 to 2.3 or more, so one mass stands for them only roughly.", "Each band within 0.12 eV of an edge is calculated out to 0.4 Å⁻¹ from it, and interpolated smoothly between the calculated directions. The conductivity mass is from the carriers' mean squared speed in those bands, by Boltzmann's weights. Their kT is set to two fifths of the phonons' energy, so that a parabolic band's current would be carried at that energy.", "For the coupling and the range of masses, a band is taken as a parabola in each direction, which understates α and the polaron's mass where it flattens further out. Where it doesn't reach the phonons' energy, the parabola is fitted where it comes nearest to that, and is rough. In the coupling, a split-off band counts by its Boltzmann factor at 300 K, or is left out if it's over 0.04 eV away and flat in some direction. A polaron's mass is the conductivity mass times the factor that Feynman's whole solution gives for the ellipsoid that best fits its band.", "With so narrow a calculated gap, ε∞ and a light band's mass can be far off, and the polarons' values with them."]}, "run_times": {"this_property": ["r²SCAN+rVV10 finite-difference Γ-point phonons with their ground state (7 atoms, 96 k-points): 80 s on 16 vCPUs (Intel Xeon).", "r²SCAN DFPT permittivity and Born charges with their ground state (7 atoms, 96 k-points, further k-points of its own for the field's response): 28 s on 16 vCPUs (AMD EPYC).", "r²SCAN+rVV10 single point with band energies, 2 runs (7 atoms, 96 k-points): 8 s (bands at 105 k-points) and 13 s (bands at 189 k-points) on 16 vCPUs (Intel Xeon).", "r²SCAN+rVV10 single point with band energies, 3 runs (7 atoms, 96 k-points): from 17 s (bands at 11 k-points) to 20 s (bands at 22 k-points) on 4 vCPUs (Intel Xeon), summing to 56 s.", "r²SCAN+rVV10 single point with band energies, 4 runs (7 atoms, 96 k-points): from 17 s to 32 s (both of those: bands at 11 k-points) on 4 vCPUs (Intel Xeon), summing to 98 s.", "Together these used 45 vCPU-minutes."]}}